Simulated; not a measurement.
{"formula": "BaEu2(PO4)2", "space_group": "R-3m", "property": "band gap", "method": {"name": "HSE06, without phonons or spin–orbit coupling", "program": "our DFT code", "known_error": "In our tests on three rock-salt chalcogenides of divalent europium, HSE06's gap was 1 to 1.5 eV narrower than the measured one, and we have no test on its other compounds."}, "notes": ["With divalent europium this gap depends on the code: VASP's is usually about 0.3 eV narrower than our DFT code's.", "HSE06's band edges were sought on its k-mesh, at points where the ground state's bands lie at or near their edges, and where its own levels pointed to a narrower gap. So a place that symmetry doesn't fix is usually taken from those bands, and is only rough.", "HSE06 with spin–orbit coupling isn't set up here for magnets.", "Coordinates of k are in the reciprocal axes of the conventional cell.", "The remaining notes are on the crystal's structure and ground state.", "r²SCAN can make the volume of a compound of divalent Eu 5% too small.", "r²SCAN puts europium's filled 4f states too high, so the real gap may be much wider than r²SCAN's.", "r²SCAN can choose the wrong magnetic order, or give one to a crystal that really has none."], "caution": "The crystal's structure or ground state is in some doubt; see the notes after the results.", "values": {"band_gap_eV": 3.76, "gap_type": "direct", "valence_top_at": "near k = (0.1, 0, 1.46)", "conduction_bottom_at": "near k = (0.1, 0, 1.46)", "least_direct_gap_eV": 3.76, "band_gap_with_spin_orbit_eV": null}, "structure": {"cell": {"a": 5.44, "c": 20.212}, "sites": [["Ba", "3a", 0, 0, 0], ["Eu", "6c", 0, 0, 0.2067], ["P", "6c", 0, 0, 0.41], ["O", "6c", 0, 0, 0.3339], ["O", "18h", 0.1542, 0.8458, 0.5635]], "relaxed_in": "r²SCAN", "starting_structure": "a calculated one from the Open Quantum Materials Database"}, "ground_state": {"method": "r²SCAN", "program": "our DFT code", "energy_above_hull_meV_per_atom": 23, "band_gap_eV": 1.53, "magnetic_order": "ferromagnetic", "kind_of_order_is_decided_in_this_method": false}, "notes_on_the_results": {"notes": ["Both edges belong to the majority spin.", "The valence bands are as high at Γ, to within 0.01 eV.", "The remaining notes are on the crystal's structure and ground state.", "Going by its formulas, the lowest mixture of competing phases holds more trivalent Eu than the crystal does. r²SCAN binds that ion too weakly, and so puts the crystal too low against that mixture.", "The magnetic order is undecided, since the lowest states are too close to rank with confidence.", "The gap depends on the order: in r²SCAN and on the same k-points, another state, with opposed spins and no net moment, has a gap that is 0.12 eV wider."]}, "run_times": {"this_property": ["Our DFT code, HSE06 single point with band energies (13 atoms, 49 k-points, bands at 6 k-points, spin-polarised): 38 s on 16 vCPUs (Intel Xeon)."]}}